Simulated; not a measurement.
{"formula": "PbO2", "space_group": "P4_2/mnm", "property": "shifts of the vibrations at Γ with pressure", "method": {"name": "harmonic modes at Γ, from force constants by perturbation theory in r²SCAN, in cells with 2% less and more volume, with the shape and atoms relaxed", "program": "The DFT code, with our own scripts for the modes and their slopes", "known_error": "In our only test on a metal, Sb, the slope was nearly twice the measured one, while in 14 insulators without moments, half of 62 measured slopes, all under 10 cm⁻¹ per GPa, were met within 0.4."}, "notes": ["A Grüneisen parameter is −d ln ν/d ln V, and a slope is that times the frequency over the bulk modulus, both at zero pressure and 0 K.", "Under 50 cm⁻¹ neither a Grüneisen parameter nor a slope counts as a value, since a small error in the forces can change them much.", "In our tests, two codes' Grüneisen parameters differed by up to 0.15 for lines above 170 cm⁻¹, and mostly by up to 0.4 for those from 90 to 150, and none under 90 was compared. For a line near 90 cm⁻¹ that pressure softens fast, they were −5.9 and −4.4.", "The k-points can move a metal's low modes far: in our tests a denser mesh raised one by half in one metal, and made a large imaginary one real in another.", "The vibrations are calculated without spin–orbit coupling, which can shift them with such heavy atoms."], "caution": "Some of these results are doubtful; see the notes after them.", "values": {"highest_mode_slope_cm-1_per_GPa": 8.6, "highest_mode_gruneisen_parameter": 1.8, "least_gruneisen_parameter_of_modes_from_50_cm-1": -1.7, "modes": [{"frequency_cm-1": 19, "symmetry": "B1g", "allowed_in": "Raman", "gruneisen_parameter": null, "slope_cm-1_per_GPa": null, "kinetic_energy_and_motion": "O 100%"}, {"frequency_cm-1": 91, "symmetry": "B1u", "allowed_in": "neither Raman nor infrared", "gruneisen_parameter": 0.3, "slope_cm-1_per_GPa": 0.2, "kinetic_energy_and_motion": "Pb 95%"}, {"frequency_cm-1": 147, "symmetry": "Eu", "allowed_in": "infrared", "gruneisen_parameter": -1.7, "slope_cm-1_per_GPa": -1.9, "kinetic_energy_and_motion": "O 78%, Pb 22%"}, {"frequency_cm-1": 184, "symmetry": "Eu", "allowed_in": "infrared", "gruneisen_parameter": 1.95, "slope_cm-1_per_GPa": 2.7, "kinetic_energy_and_motion": "Pb 87%"}, {"frequency_cm-1": 279, "symmetry": "A2g", "allowed_in": "neither Raman nor infrared", "gruneisen_parameter": 0.51, "slope_cm-1_per_GPa": 1.1, "kinetic_energy_and_motion": "O 100%"}, {"frequency_cm-1": 371, "symmetry": "Eg", "allowed_in": "Raman", "gruneisen_parameter": 1.83, "slope_cm-1_per_GPa": 5.1, "kinetic_energy_and_motion": "O 100%; stretches Pb–O"}, {"frequency_cm-1": 380, "symmetry": "A2u", "allowed_in": "infrared", "gruneisen_parameter": 1.24, "slope_cm-1_per_GPa": 3.5, "kinetic_energy_and_motion": "O 87%; stretches Pb–O"}, {"frequency_cm-1": 472, "symmetry": "B1u", "allowed_in": "neither Raman nor infrared", "gruneisen_parameter": 1.41, "slope_cm-1_per_GPa": 5.0, "kinetic_energy_and_motion": "O 95%; stretches Pb–O"}, {"frequency_cm-1": 496, "symmetry": "Eu", "allowed_in": "infrared", "gruneisen_parameter": 2.34, "slope_cm-1_per_GPa": 8.7, "kinetic_energy_and_motion": "O 95%; stretches Pb–O"}, {"frequency_cm-1": 510, "symmetry": "A1g", "allowed_in": "Raman", "gruneisen_parameter": 1.68, "slope_cm-1_per_GPa": 6.4, "kinetic_energy_and_motion": "O 100%; stretches Pb–O"}, {"frequency_cm-1": 640, "symmetry": "B2g", "allowed_in": "Raman", "gruneisen_parameter": 1.8, "slope_cm-1_per_GPa": 8.6, "kinetic_energy_and_motion": "O 100%; stretches Pb–O"}], "bulk_modulus_GPa": 134, "percent_change_of_axes_for_1_percent_of_volume": {"a": 0.46, "c": 0.07}}, "measured": ["The measured highest Raman-active phonon that isn't an LO mode is 653 cm⁻¹, by Raman spectroscopy (Burgio et al., Analyst, 2001).", "A measured frequency includes anharmonicity, which a harmonic one leaves out, and a mode that the measurement doesn't see can lie higher.", "Measured: bulk modulus 175 GPa (rutile type)."], "structure": {"cell": {"a": 4.985, "c": 3.405}, "sites": [["Pb", "2a", 0, 0, 0], ["O", "4f", 0.3073, 0.3073, 0]], "relaxed_in": "r²SCAN", "starting_structure": "a measured one from the Crystallography Open Database"}, "ground_state": {"method": "r²SCAN", "program": "dft", "energy_above_hull_meV_per_atom": 0, "magnetic_order": "none"}, "notes_on_the_results": {"notes": ["In frozen waves, with the same functional and other k-points, the mode nearest to the one at 19 cm⁻¹ lies at 35, so that frequency is doubtful.", "The line at 19 cm⁻¹ would turn imaginary within the range of volume, so its slope holds only close to the relaxed crystal.", "If it's really a metal, free electrons largely hide the infrared lines.", "The lowest frequency is too near zero to tell whether the crystal would distort, since for such a vibration a real one under 20 cm⁻¹ can't be told from an imaginary one.", "A separate calculation of its harmonic spectrum, by frozen waves, found no imaginary mode at its own wavevectors.", "The remaining notes are on the crystal's structure and ground state.", "The ground state's bands, in r²SCAN, touch or overlap only slightly, and that functional can close a real gap."]}, "run_times": {"this_property": ["r²SCAN relaxation in a fixed cell, 5 runs (6 atoms, 980 k-points): from 3 s (1 step) to 12 s (3 steps) on 16 vCPUs, summing to 37 s.", "r²SCAN DFPT Γ-point phonons with their ground state, 3 runs (6 atoms, 980 k-points): 2.4 to 3.0 min each on 16 vCPUs, summing to 8.2 min.", "Together these used 2.4 vCPU-hours."]}}